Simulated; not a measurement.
{"subject": "Segregation of F to the coincidence interface of W(110) with N-terminated TiN(111)", "series": ["Guests at the coincidence interface of W(110) with N-terminated TiN(111), in which the guest changes", "F at the interfaces of W (bcc), in which the other material or the faces that meet changes"], "method": "Plane-wave PAW r²SCAN, at a cutoff of 570 eV, with no spin–orbit coupling, zero-point energy or entropy. The periodic cell has 174 sites and one guest for every 0.99 nm² of the interface, 7.8 Å from its images. Its size is fixed, and its second interface, whose atoms are held, is 12.5 Å away across the W. The learned potential PET-MAD proposed forms at the interface from 102 starts. r²SCAN relaxed 8 of those forms, mostly the likeliest to be lowest. The perfect crystal, in a cell of 128 sites, was searched likewise. The starts had the guest both on sites and in holes, and an atom that it replaces goes to the perfect crystal. A guest beside a vacancy wasn't tried, and a large one may lie lower there. Nor was it tried on the sites of the TiN or inside that, where it may lie lower. Relaxations ran to 0.015 eV/Å, looser than the program's default, on 4 k-points with a Gaussian smearing of 0.25 eV. Each energy is a single point on 28 k-points, at a smearing of 0.15 eV, with a search for lower electronic states, extrapolated to no smearing. In those the program solves a few k-points and interpolates to the rest, which isn't its default, and the search's trials take a coarser mesh. The other cells' meshes are about as dense. The other methods are such single points on r²SCAN's lowest structures, scaled to their own volume of W: PBEsol (510 eV, lengths × 0.9952) and RPBE (510 eV, lengths × 1.0091). Neighbours are an element's atoms up to 1.25 times as far as its nearest. A segregation energy is a form's energy less that of the guest's lowest form in the perfect crystal, so a negative one means that the interface binds it. Whether the guest would dissolve or precipitate isn't tested.", "known_errors": "In our tests on 6 cases at interfaces, twice the area moved the lowest segregation energy by 0.04 eV on average (8% of the mean size, and at most 0.11 eV), and the change in the work of separation by 0.07 eV on average (8% of the mean size, and at most 0.18 eV). Harder searches on other potentials found a form over 0.05 eV lower, in the bulk or at the interface, in none of 20 random cases, and on the faces in 4 of 20. None of those tests had a compound wire or SiO2. ", "lab_check": "Too few measurements could be compared to pass or fail our segregation energies at interfaces. Against the only one, a loosely measured enthalpy at Al's interface with Al₂O₃, r²SCAN bound the guest too weakly, by 57% of the measured size.", "clean_interface": {"method": "r²SCAN", "surface_cells_of_wire_and_partner": [14, 13], "angle_between_their_shortest_lattice_vectors_deg": 0.8, "wire_strain_percent": 0, "partner_principal_strains_percent": [0.8, -2.2], "wire_thickness_A": 12.5, "partner_thickness_A": 8.9, "wire_atoms_in_a_full_layer": 14, "wire_atoms_added_at_the_interface": -1, "wires_outer_layers": [{"atoms": 13, "spacing_from_the_partners_first_layer_A": 1.28}], "pairs_across_the_interface": {"W-N": {"shortest_A": 2.06, "within_2.8_A": {"pairs_per_nm2": 39.2, "mean_A": 2.14}}, "W-Ti": {"shortest_A": 2.92, "within_3.86_A": {"pairs_per_nm2": 39.2, "mean_A": 3.08}}}, "work_of_separation_J_m2": 4.9, "parted_face": "The faces keep the interface's own arrangement or number of atoms, so they aren't both perfect.", "work_of_adhesion_against_a_perfect_face_J_m2": 4.57, "work_of_parting_one_layer_within_the_wire_J_m2": 6.65, "found_by": "learned potentials' searches over translations and the number of the wire's atoms, with the lowest forms relaxed in r²SCAN. The orientation and termination were chosen, and the interface was kept sharp."}, "in_the_perfect_crystal": [{"form": "in place of W", "r²SCAN": {"site_without_the_guest": {"neighbours": "14 W at a mean 2.92 Å", "Voronoi_volume_A3": 15.9}, "guest_off_that_site_A": 1.06, "guest_to_neighbours_A": {"W": [2.19, 2.34, 2.34, 2.34, 2.34]}, "guest_Voronoi_volume_A3": 14.9, "largest_move_of_the_host_A": 0.08, "guest_Bader_charge_e": -0.79}}, {"form": "interstitial", "r²SCAN": {"nearest_site_of_the_clean_cell_A": 1.77, "guest_to_neighbours_A": {"W": [2.01, 2.01, 2.02, 2.02]}, "guest_Voronoi_volume_A3": 10.8, "largest_move_of_the_host_A": 0.25, "guest_Bader_charge_e": -0.84, "above_the_lowest_eV": 0.59}}], "at_the_interface": [{"form": "in place of W, 1.3 Å from the plane", "such_places_per_nm2": 1.01, "r²SCAN": {"site_without_the_guest": {"neighbours": "3 N at a mean 2.13 Å and 8 W at a mean 2.93 Å", "Voronoi_volume_A3": 13.7}, "guest_off_that_site_A": 0.74, "guest_to_neighbours_A": {"W": [2.07, 2.09], "N": [2.59, 2.68, 2.69]}, "guest_Voronoi_volume_A3": 14.1, "largest_move_of_the_host_A": 0.17, "guest_Bader_charge_e": -0.75, "segregation_energy_eV": -3.81}}, {"form": "in place of W, 1.3 Å from the plane", "such_places_per_nm2": 1.01, "r²SCAN": {"site_without_the_guest": {"neighbours": "3 N at a mean 2.13 Å and 8 W at a mean 2.92 Å", "Voronoi_volume_A3": 13.6}, "guest_off_that_site_A": 0.72, "guest_to_neighbours_A": {"W": [2.07, 2.09], "N": [2.62, 2.67, 2.68]}, "guest_Voronoi_volume_A3": 14.1, "largest_move_of_the_host_A": 0.16, "guest_Bader_charge_e": -0.76, "segregation_energy_eV": -3.78}}, {"form": "in place of W, 1.3 Å from the plane", "such_places_per_nm2": 1.01, "r²SCAN": {"site_without_the_guest": {"neighbours": "3 N at a mean 2.13 Å and 9 W at a mean 2.97 Å", "Voronoi_volume_A3": 13.7}, "guest_off_that_site_A": 0.79, "guest_to_neighbours_A": {"W": [2.06, 2.09], "N": [2.56, 2.66, 2.73]}, "guest_Voronoi_volume_A3": 14.0, "largest_move_of_the_host_A": 0.21, "guest_Bader_charge_e": -0.75, "segregation_energy_eV": -3.72}}, {"form": "in place of W, 1.3 Å from the plane", "such_places_per_nm2": 1.01, "r²SCAN": {"site_without_the_guest": {"neighbours": "3 N at a mean 2.13 Å and 9 W at a mean 2.95 Å", "Voronoi_volume_A3": 13.6}, "guest_off_that_site_A": 0.73, "guest_to_neighbours_A": {"W": [2.08, 2.09], "N": [2.65, 2.67, 2.69]}, "guest_Voronoi_volume_A3": 14.2, "largest_move_of_the_host_A": 0.2, "guest_Bader_charge_e": -0.76, "segregation_energy_eV": -3.64}}, {"form": "in place of W, 1.4 Å from the plane", "such_places_per_nm2": 1.01, "r²SCAN": {"site_without_the_guest": {"neighbours": "3 N at a mean 2.14 Å and 9 W at a mean 2.96 Å", "Voronoi_volume_A3": 13.6}, "guest_off_that_site_A": 0.83, "guest_to_neighbours_A": {"W": [2.06, 2.1], "N": [2.55, 2.65, 2.79]}, "guest_Voronoi_volume_A3": 14.0, "largest_move_of_the_host_A": 0.24, "guest_Bader_charge_e": -0.76, "segregation_energy_eV": -3.49}}, {"form": "in place of W, 1.6 Å from the plane", "such_places_per_nm2": 1.01, "r²SCAN": {"site_without_the_guest": {"neighbours": "3 N at a mean 2.15 Å and 9 W at a mean 2.94 Å", "Voronoi_volume_A3": 13.5}, "guest_off_that_site_A": 0.98, "guest_to_neighbours_A": {"W": [2.1, 2.12, 2.27], "N": [2.68, 2.87, 2.92]}, "guest_Voronoi_volume_A3": 13.9, "largest_move_of_the_host_A": 0.18, "guest_Bader_charge_e": -0.76, "segregation_energy_eV": -3.24}}, {"form": "in place of W, 1.6 Å from the plane (the tightest site)", "such_places_per_nm2": 1.01, "r²SCAN": {"site_without_the_guest": {"neighbours": "3 N at a mean 2.15 Å and 10 W at a mean 2.97 Å", "Voronoi_volume_A3": 13.4}, "guest_off_that_site_A": 1.04, "guest_to_neighbours_A": {"W": [2.11, 2.17, 2.19], "N": [2.66, 2.8, 3.08]}, "guest_Voronoi_volume_A3": 13.8, "largest_move_of_the_host_A": 0.24, "guest_Bader_charge_e": -0.76, "segregation_energy_eV": -2.62}}], "lowest_form": {"segregation_energy_eV": {"r²SCAN": -3.81, "PBEsol": -3.24, "RPBE": -3.54}, "agreement": "The methods agree on the sign. In r²SCAN, PBEsol and RPBE the interface binds the guest. They span 0.57 eV, or 15% of the largest."}, "cohesion": {"method": "The cell is parted between its two materials by 13 Å of vacuum, with a dipole correction, and relaxed. The change in the work of separation is the guest's energy on the faces less that in its lowest form at the interface (Rice and Wang's measure), so a positive one strengthens it and a negative one embrittles it. This is ideal brittle parting, with no plasticity, and it matters only as far as the guest gathers there. r²SCAN relaxed 5 forms on the faces, all but one from the potential. Some places that would also draw an added W atom out of the perfect crystal aren't counted for an added guest. The two materials stay joined at the cell's second interface.", "lab_check": "This sort missed its lab check, of the sign of a guest's effect on adhesion. With the guest in the lowest form that counted on either face, r²SCAN (in some cases r²SCAN+rVV10) had the right sign in 12 of 13 cases where it lowers a measured adhesion, and in 6 of 11 where it raises one (3 of 11 before we found values on oxides' faces unsound, and stopped counting them). With the guest kept on the wire's face those were 9 of 13 and 9 of 11. Most of the measurements are loose, and a bare face can be far more reactive than a real one.", "with_the_guest_on_the_face_of_the_wire": {"form": "added, 1.4 Å beyond the outermost plane of the face of W", "r²SCAN": {"guest_to_neighbours_A": {"W": [2.07, 2.14]}, "largest_move_of_the_host_A": 0.1, "guest_Bader_charge_e": -0.74, "change_in_work_function_eV": 0.02, "segregation_energy_eV": -6.98}, "change_in_work_of_separation_eV_per_guest": {"r²SCAN": -3.17, "PBEsol": -3.48, "RPBE": -3.15}}, "with_the_guest_on_the_face_of_the_other_material": {"form": "added, on an atom of Ti that has come out through the N layer of the face of TiN", "r²SCAN": {"guest_to_neighbours_A": {"Ti": [1.76]}, "largest_move_of_the_host_A": 1.63, "guest_Bader_charge_e": -0.63, "change_in_work_function_eV": 0.07}}}, "structure": {"about": "The lowest form at the interface, relaxed in r²SCAN, in Å, from the guest outwards. The interface is normal to z.", "cell": [[7.318, 2.587, 0.0], [-1.83, 12.937, 0.0], [-1.001, -1.025, 21.429]], "atoms": "F 0.00 0.00 0.00; W 0.37 -1.31 -1.56; W -0.47 1.35 -1.52; N -1.45 -0.91 1.95; N -0.09 1.77 2.00; N 1.61 -0.91 1.96; W 1.35 2.53 0.74; W -2.92 -0.14 0.75; W -1.19 -2.69 0.68; W 2.28 1.37 -1.61; W -1.68 2.56 0.72; W 3.06 -0.11 0.74; W -2.39 -1.33 -1.64; W 1.84 -2.65 0.71; Ti 0.10 -1.68 3.08; Ti 1.46 0.80 3.10; Ti -1.43 0.80 3.14; W 3.06 -1.32 -1.62; W -3.17 1.34 -1.59; N 2.90 1.73 1.96; N 0.27 -3.50 1.92; N -3.06 1.67 2.00; W 1.29 0.01 -3.82; W -1.43 0.01 -3.84; W 1.24 -3.89 -1.59; N 0.05 -0.04 4.38; W -1.37 3.92 -1.61; W 1.38 3.95 -1.62; W -1.51 -3.92 -1.62; W 0.40 2.60 -3.84; Ti -2.89 -1.75 3.21; W -0.55 -2.58 -3.86; Ti -0.06 3.39 3.30; Ti 3.10 -1.76 3.18; N -2.74 -3.47 1.92; N 1.33 4.25 2.03; N -1.58 4.26 2.03; W 2.18 -2.58 -3.86; W -0.15 5.08 0.69; N 3.25 -3.52 1.95; W -2.34 2.60 -3.84; N -1.33 -2.62 4.35; N -2.91 -0.05 4.43; W 0.33 -5.26 0.64; N 1.44 2.52 4.45; N 3.00 -0.04 4.40; N 1.63 -2.63 4.36; N -1.52 2.51 4.47; Ti -1.28 -4.34 3.18; Ti 2.90 3.40 3.31; W 4.03 0.00 -3.87; Ti -2.99 3.37 3.31; W 3.15 2.61 -3.86; Ti 1.69 -4.35 3.21; W 2.72 5.05 0.69; W 4.01 -3.89 -1.58; W -2.54 -5.21 0.65; Ti -1.40 -0.93 5.63; W -4.12 3.90 -1.59; Ti 1.58 -0.94 5.60; Ti -0.01 1.68 5.70; W -3.05 5.07 0.68; W 3.22 -5.28 0.66; W -0.52 1.30 -6.08; W 0.36 -1.28 -6.10; W 0.36 -5.16 -3.85; N -4.50 4.21 1.99; W -0.52 5.20 -3.85; N -1.16 -6.11 1.96; Ti 2.94 1.65 5.67; W 2.22 1.30 -6.10; Ti 0.17 -3.50 5.62; N 1.74 -6.12 1.98; Ti -2.97 1.66 5.74; W -2.37 -1.28 -6.11; W -0.53 -6.47 -1.59; W 0.41 6.48 -1.59; N -0.10 5.12 4.49; N 0.21 -5.22 4.39; W 2.23 5.20 -3.85; W -2.39 -5.17 -3.86; Ti 1.37 5.96 3.29; W 3.09 -1.28 -6.10; Ti -1.58 5.96 3.28; W -3.26 1.31 -6.08; N 0.12 -1.77 6.82; N 1.52 0.81 6.91; N -1.44 0.79 6.93; W 3.11 -5.15 -3.85; Ti -2.78 -3.51 5.63; W -3.28 5.19 -3.84; Ti -1.57 4.26 5.71; Ti 1.39 4.25 5.77; W 1.26 -3.87 -6.09; W 1.31 3.89 -6.07; W -1.44 3.90 -6.06; N -2.72 -5.23 4.39; Ti 3.13 -3.52 5.65; N 2.84 5.10 4.49; W -1.49 -3.87 -6.10; N -3.05 5.10 4.45; N 3.15 -5.24 4.43; N -2.83 -1.79 6.85; N 3.07 -1.76 6.81; N -0.06 3.37 7.00; Ti 0.11 -0.07 8.11; Ti -2.69 -6.98 3.24; N -1.29 -4.35 6.82; W 4.01 -3.86 -6.08; N 1.65 -4.35 6.84; N 2.91 3.37 6.99; N -3.03 3.35 7.01; Ti -4.52 4.23 5.70; Ti -1.25 -6.10 5.67; W 1.27 0.02 -8.39; Ti 1.68 -6.09 5.68; W -1.48 0.04 -8.39; Ti 1.62 -2.61 8.00; Ti -1.30 -2.64 8.05; Ti -2.86 -0.10 8.14; Ti 3.06 -0.05 8.08; Ti -1.50 2.50 8.20; W 0.39 2.61 -8.31; W -0.57 -2.60 -8.37; Ti 1.51 2.55 8.28; W -0.55 -6.45 -6.08; W 0.37 6.49 -6.07; W -2.33 2.61 -8.29; W 2.17 -2.61 -8.36; N 1.36 5.97 6.98; W 3.12 2.62 -8.35; W 4.01 0.00 -8.39; N -1.63 6.00 6.91; N 1.60 -1.01 9.22; W 3.13 6.49 -6.06; N -1.34 -1.06 9.26; N 0.09 1.47 9.42; Ti 0.18 -5.16 8.03; Ti -0.17 5.15 8.09; Ti -4.48 2.44 8.34; W -0.51 5.20 -8.30; W 0.35 -5.17 -8.34; Ti -2.76 -5.17 8.01; N -2.77 1.45 9.45; N 3.04 1.47 9.37; N 0.26 -3.43 9.38; W 2.24 5.20 -8.27; Ti -3.14 5.13 8.06; Ti 3.10 -5.20 8.04; W -2.41 -5.18 -8.36; N -2.73 -6.95 6.87; W 3.11 -5.16 -8.32; N -2.77 -3.53 9.25; W -3.27 5.21 -8.28; N 3.18 -3.40 9.39; N 0.98 4.45 9.57; W 0.28 -1.32 -10.52; N -1.86 4.44 9.50; W -0.39 1.37 -10.68; W -2.41 -1.35 -10.52; W 2.26 1.29 -10.62; W 2.96 -1.39 -10.63; N -1.27 -5.94 9.41; W -3.15 1.40 -10.68; N 1.59 -5.93 9.43; W 1.38 3.89 -10.51; W -1.40 3.90 -10.51; W 1.21 -3.98 -10.63; N -4.70 4.43 9.47; W -1.59 -3.98 -10.65; W 4.04 -3.96 -10.62; W 0.49 6.43 -10.58; W -0.47 -6.52 -10.61; W 3.21 6.49 -10.46"}, "run_times": ["relaxations with the learned potential PET-MAD, which propose the guest's sites, 4 runs (128 to 174 atoms): 52 to 575 s each on 16 vCPUs (AMD EPYC, Intel Xeon).", "r²SCAN relaxation, 5 runs (128 to 174 atoms): 159 to 517 s each on 8 vCPUs (AMD EPYC).", "r²SCAN single point, with a search for lower electronic states, in the DFT code, 10 runs (128 to 175 atoms): 39 to 145 s each on one H200.", "r²SCAN single point, with a search for lower electronic states, in the DFT code, 3 runs (128 to 174 atoms): 396 to 804 s each on 16 vCPUs (AMD EPYC).", "PBEsol stresses of the perfect crystal, for its lattice, in the DFT code (1 atoms): 4 s on 16 vCPUs (AMD EPYC).", "PBEsol single point, with a search for lower electronic states, in the DFT code, 6 runs (128 to 175 atoms): 17 to 46 s each on one H200.", "RPBE stresses of the perfect crystal, for its lattice, in the DFT code (1 atoms): 5 s on 16 vCPUs (AMD EPYC).", "RPBE single point, with a search for lower electronic states, in the DFT code, 8 runs (128 to 175 atoms): 18 to 43 s each on one H200.", "r²SCAN relaxation, 8 runs (174 to 175 atoms): 214 to 377 s each on 16 vCPUs (AMD EPYC, Intel Xeon).", "r²SCAN relaxation, 6 runs (174 to 175 atoms): 16 to 29 s each on one H200.", "r²SCAN single point, with a search for lower electronic states, in the DFT code, 2 runs (174 to 175 atoms): 57 to 102 s each on one H100.", "r²SCAN relaxation, 4 runs (174 to 175 atoms): 23 to 34 s each on one H100.", "PBEsol single point, with a search for lower electronic states, in the DFT code, 2 runs (174 to 175 atoms): 42 to 43 s each on one H100."]}